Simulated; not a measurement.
{"formula": "CdO", "space_group": "P6_3mc", "property": "Seebeck coefficient against doping and temperature", "of": {"carriers": "holes"}, "method": {"name": "Boltzmann equation at a constant relaxation time, on r²SCAN's bands with spin–orbit coupling", "program": "The DFT code and BoltzTraP2 26.3.1", "known_error": "In our tests on six undoped semimetals at 300 K, it had the wrong sign in four, and missed the measured coefficients by 9 to 177 μV/K. In later tests with the DFT code on ScAs and WSi₂, whose bands overlap by over 1 eV, it had the right signs, and missed their small coefficients by up to 7 μV/K. In our tests on 18 doped crystals with gaps under 1 eV in r²SCAN, it missed 76 measured coefficients by 24 μV/K in the median, and nine in ten by under 100. Our checks add no k-points between the lines that a note describes, so a value can occasionally be off by several times what they show, above all where many bands cross near an edge, as in a supercell."}, "notes": ["The undoped values hang on the gap, and the coefficient above all on the assumption that electrons and holes have the same relaxation time.", "Each mass is that of one parabolic band with as many holes and the same conductivity or Seebeck coefficient. Those are of the holes alone, and count the undoped crystal's own among them.", "The values without an axis are for grains of all orientations side by side.", "While one sign of carrier conducts, the coefficient depends on how the relaxation time changes with energy, and not on its length. The second set of values has scattering in proportion to the density of states, which in doped crystals missed measurements by more, nearly always falling short, and sometimes had the wrong sign.", "Doping only moves the Fermi level in the static crystal's bands, which is crude at 10²¹ per cm³. Phonon drag and polarons are left out, and whether the crystal can be so doped or so heated isn't calculated.", "The remaining notes are on the crystal's structure and ground state.", "The gap of an oxide of Zn, Cd, In or tetravalent Sn in r²SCAN is often half the real one."], "caution": "Some of these results are doubtful; see the notes after them.", "values": {"net_doping_per_cm3": [1e+18, 1e+19, 1e+20, 1e+21], "seebeck_coefficient_microvolt_per_K": {"300 K": [-117, 287, 242, 98], "600 K": [-102, -55, 268, 166], "900 K": [-94, -80, 134, 211]}, "seebeck_coefficient_with_scattering_by_density_of_states_microvolt_per_K": {"300 K": [null, -242, null, 53], "600 K": [-48, -72, -178, null], "900 K": [-39, -46, -99, -186]}, "seebeck_coefficient_by_axis_microvolt_per_K": {"a": {"300 K": [-111, 290, 240, 99], "600 K": [-97, -46, 274, 168], "900 K": [-88, -73, 149, 214]}, "c": {"300 K": [-130, null, 246, null], "600 K": [-114, null, null, null], "900 K": [-107, -98, null, null]}}, "conductivity_over_relaxation_time_1e18_per_ohm_m_s": {"300 K": [0.17, 0.16, 1.3, 12], "600 K": [1.2, 0.9, 1.3, 11], "900 K": [2.8, 2.5, 2.0, 11]}, "conductivity_over_relaxation_time_by_axis_1e18_per_ohm_m_s": {"a": {"300 K": [0.19, 0.18, 1.4, 13], "600 K": [1.3, 0.95, 1.5, 12], "900 K": [2.9, 2.6, 2.2, 12]}, "c": {"300 K": [0.15, 0.12, 0.97, null], "600 K": [1.1, 0.79, null, null], "900 K": [2.6, 2.3, 1.7, null]}}, "undoped_seebeck_coefficient_microvolt_per_K": {"300 K": -137, "600 K": -105, "900 K": -95}, "undoped_seebeck_coefficient_with_scattering_by_density_of_states_microvolt_per_K": {"300 K": null, "600 K": -45, "900 K": -38}, "undoped_seebeck_coefficient_by_axis_microvolt_per_K": {"a": {"300 K": -134, "600 K": -100, "900 K": -89}, "c": {"300 K": -145, "600 K": -115, "900 K": -108}}, "undoped_conductivity_over_relaxation_time_1e18_per_ohm_m_s": {"300 K": 0.26, "600 K": 1.3, "900 K": 2.9}, "undoped_conductivity_over_relaxation_time_by_axis_1e18_per_ohm_m_s": {"a": {"300 K": 0.28, "600 K": 1.3, "900 K": 3.0}, "c": {"300 K": 0.22, "600 K": 1.2, "900 K": 2.7}}, "undoped_carriers_of_each_sign_per_cm3": {"300 K": 6.2e+17, "600 K": 5.3e+18, "900 K": 1.6e+19}, "fermi_level_below_the_valence_band_top_eV": {"300 K": [-0.1, -0.05, 0.02, 0.12], "600 K": [-0.2, -0.16, -0.05, 0.1], "900 K": [-0.28, -0.26, -0.14, 0.06]}, "conductivity_mass_in_electron_masses": {"300 K": [2.1, 2.2, 2.2, 2.4], "600 K": [2.4, 2.4, 2.4, 2.5], "900 K": [2.6, 2.6, 2.6, 2.7]}, "seebeck_mass_in_electron_masses": {"300 K": [2.8, 2.8, 3.0, 3.5], "600 K": [3.3, 3.3, 3.4, 3.6], "900 K": [3.6, 3.6, 3.6, 3.7]}, "highest_power_factor_over_relaxation_time_1e10_W_per_m_K2_s": {"300 K": 11, "600 K": 31, "900 K": 48}, "doping_at_that_power_factor_per_cm3": {"300 K": 7e+20, "600 K": 1e+21, "900 K": 1e+21}, "seebeck_coefficient_at_that_power_factor_microvolt_per_K": {"300 K": 113, "600 K": 166, "900 K": 211}, "gap_of_these_bands_eV": 0.08}, "structure": {"cell": {"a": 3.608, "c": 11.568}, "sites": [["Cd", "2a", 0, 0, 0], ["Cd", "2b", "1/3", "2/3", 0.2503], ["O", "2a", 0, 0, 0.1909], ["O", "2b", "1/3", "2/3", 0.4404]], "relaxed_in": "r²SCAN", "starting_structure": "a calculated one from the Alexandria database"}, "ground_state": {"method": "r²SCAN", "program": "dft", "energy_above_hull_meV_per_atom": 87, "magnetic_order": "none"}, "notes_on_the_results": {"notes": ["The undoped crystal's own electrons and holes change the coefficient by 10 μV/K or more up to 10¹⁹ per cm³ at 300 K, up to 10²⁰ at 600 K and up to 10²⁰ at 900 K, and the second set's often at heavier doping and lower temperature too. Those values, of which some even have their sign reversed, hang on the gap, and on giving electrons and holes the same relaxation time. r²SCAN usually makes a gap too narrow. HSE06 gives these bands a gap of 1.03 eV.", "The bands have a gap of 0.08 eV, against a gap of 0.10 eV without spin–orbit coupling. A narrow gap or an overlap can change much with the method, and these results with it.", "Within 0.3 eV of their top, the valence bands have maxima at Γ (one valley), at Γ (one valley, 0.04 eV lower), at Γ (one valley, in one spin–orbit branch, 0.09 eV lower) and at A (one valley, shared by 2 bands, 0.14 eV lower). Valleys with a barrier of under 15 meV between them count as one. Where the coupling parts the spins, a valley that is named for a point may lie beside it. Where two bands cross, the interpolation can make the crossing look like a valley.", "The sums count the calculated bands' states within 1.2 eV of the band edges, with BoltzTraP2's limit on the Fermi function's argument (fd._FD_XMAX) set to 60. For the second set, our script finds the mean squared velocity at each energy in bins of 0.005 meV, on up to eight randomly shifted k-meshes.", "BoltzTraP2 interpolated the bands from 178 k-points that symmetry leaves distinct, and misses further points near the edges by about 1 meV. The crystal's lattice planes lie up to 11.6 Å apart, so each k-point near a band edge was put on a line of 16 across the zone, at right angles to those planes. As a check, the sums were repeated with lines of half as many, and with a Fourier series that is smoother from one line to the next, and on a coarser mesh of the interpolated bands, each time with other random shifts. That changes the given tables of Seebeck coefficients and conductivities by 5% or less, with a coefficient's size taken as at least 86 μV/K and at most 500. Any that it changes by over 5%, or doesn't give, is null, as is an axis's coefficient wherever its conductivity is. So is any mass or power factor that rests on one, or itself changes by over 10%, or whose best doping isn't settled.", "The highest power factor is sought among the dopings of 10¹⁷ to 10²¹ per cm³ that give the coefficient the carriers' own sign, and leave the Fermi level within 0.5 eV of the gap. At 600 and 900 K it is still rising at one of those limits.", "The remaining notes are on the crystal's structure and ground state.", "The crystal lies 87 meV per atom above another structure of this formula, a measured one (COD 9006671) in space group Fm-3m."]}, "run_times": {"this_property": ["r²SCAN+SOC single point with band energies, 2 runs (8 atoms, 192 k-points): 12 s (bands at 33 k-points) and 16 s (bands at 42 k-points) on 16 vCPUs (Intel Xeon).", "r²SCAN+SOC single point with band energies, 2 runs (8 atoms, 192 k-points, bands at 3 k-points): 32 to 50 s each on 4 vCPUs (Intel Xeon).", "r²SCAN+SOC single point with band energies (8 atoms, 192 k-points, bands at 123 k-points): 3.4 min on 4 vCPUs (Intel Xeon).", "BoltzTraP2, band interpolation and Boltzmann transport, 4 runs (8 atoms, 24 bands): from 62 s to 3.3 min (both of those: 178 irreducible k-points) on 4 vCPUs (Intel Xeon), summing to 7.7 min.", "BoltzTraP2, band interpolation and search for valleys (8 atoms, 24 bands, 61 irreducible k-points): 22 s on 4 vCPUs (AMD EPYC).", "Together these used 59 vCPU-minutes."]}}